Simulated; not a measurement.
{"material": "amorphous HfAl₂O₅", "defect": "Ge in place of Al", "method": "These results are calculated by density functional theory, in the hybrid HSE06 unless a key names another functional. The film is modelled by 6 periodic cells, with no surface, which were chosen from 8 for a low energy and a wide gap. First the learned potential PET-MAD-S 1.6 quenched them from the melt at about 70 K/ps, with springs to keep hot anions from pairing. r²SCAN then aged each by keeping whichever of over 100 local disturbances lowered it, and r²SCAN+rVV10 relaxed it to zero stress. Plain r²SCAN then relaxed its atoms once more. Each site is a random Al atom of a cell. The film only relaxes about the defect, and isn't melted or annealed with it, so an impurity that was there during growth may be bonded otherwise. Our plane-wave PAW DFT code relaxed each charge at fixed volume and spin, first in r²SCAN (500 eV) from distorted starts and from the neighbouring charges' structures, and then in HSE06 (450 eV) from the best of those, at the k-point (¼, ¼, ¼), with Γ too for the band edges. Spin–orbit coupling and zero-point motion are left out. Charged cells have Kumagai and Oba's correction, and vertical levels that of Gake et al., both in our own code, with the film's dielectric constants from perturbation theory in r²SCAN, at Γ in one to three of its cells.", "known_error": "In our tests, mostly on vacancies, H and main-group guests in oxides and nitrides, a site's thermodynamic level in HSE06 moved by 0.05 eV in VASP at the same structures (root mean square), by 0.2 in a cell four times as large, and by 0.2 with 60% more starts, which moved a mean of six sites by 0.1. Most hardly moved, and a few by 1 eV or more. Those starts moved HSE06's vertical levels by 0.4 eV, and formation energies in both HSE06 and r²SCAN by 0.2, apart from two sites in Si₃N₄. Where we compared them, HSE06's gaps of such cells lay from about 1.5 eV under measured ones (SiO₂ and AlN) to about 1 over (Nb₂O₅), so whether a level near an edge is in a real film's gap isn't settled.", "check_against_measurements": "In HSE06, eleven vertical levels in amorphous oxides were 0.9 eV from measured absorption, photoemission and detrapping energies (root mean square), which misses our bar of 0.6, though an absorption also has the attraction that these leave out. The error in a change was 1.2 eV, against 2.1 for predicting none. HSE06's thermodynamic levels in two silicate glasses failed against redox potentials in melts: under 80% of pairs were in order, and changes were worse than predicting none. A melt compensates each charge and these cells don't, and the errors follow the defect's charge, by about 1 eV for each unit.", "definitions": "A level is the Fermi level at which two relaxed charges are equal in energy, whatever barrier lies between them. A vertical level keeps the atoms of its first charge, and has no attraction between electron and hole. Each method's edges are its own highest filled and lowest empty levels of the same cell with nothing added. They can be tail states, and they and the film's own traps can lie on the miscoordinated atoms that a fast quench leaves. U is the level at which a charge gains an electron less that at which it loses one. It is given only at sites where every carrier is on or beside the defect, and the spin on the Ge changes in both steps with no bond between anions made or broken, so its mean needn't be the difference of the mean levels. A carrier counts as spread if under about half of it lies in a sphere of 15 atoms' volume. So small a cell can't hold a shallow, hydrogen-like state. A state with no unpaired electron is spin-restricted. Each method has its own state of each charge, which is the lowest that it found, except that one with a spread carrier has to be 0.7 eV lower to count, and one with a carrier trapped elsewhere 0.5 eV. Charges that weren't tried can be lower, as the film itself can trap further carriers. A bond is any contact within 0.45 Å of the covalent radii's sum that no third atom bridges at over 80°. Formation energies have the Fermi level at the method's own valence edge, and exchange atoms with Ge and fcc Al. They leave out what the glass itself gained, where undoing the defect shows a gain. If the Ge held all the change, its formal valence would be the charge plus 3. An atom's spin or share is that in its Voronoi cell.", "charges_tried": ["+1", "0", "−1"], "site": "4 of 6", "place_angstrom": [10.13, 5.94, 3.9], "bonds_of_the_Al_that_was_there_in_r2scan": "O at 1.74, O at 1.76, O at 1.80, O at 1.84 Å", "the_host_cells_atoms_by_number_of_bonds_in_r2scan": {"Al": {"4": 11, "5": 14, "6": 3}, "Hf": {"5": 1, "6": 5, "7": 7, "8": 1}, "O": {"3": 56, "4": 14}}, "structure_before_relaxing_made_from_the_r2scan_host": {"lattice_angstrom": [[10.934, -0.14, -0.253], [-0.141, 10.723, 0.307], [-0.256, 0.307, 10.741]], "positions_angstrom": {"Al1": [0.9, 2.64, 5.91], "Al2": [6.84, 1.38, 4.79], "Al3": [3.0, 7.56, 7.32], "Al4": [8.46, 6.09, 8.1], "Al5": [3.9, 10.09, 0.85], "Al6": [1.89, 6.0, 2.63], "Al7": [7.35, 5.9, 5.12], "Al8": [3.39, 3.3, 1.44], "Al9": [8.33, 7.01, 1.86], "Al10": [2.04, 9.38, 3.43], "Al11": [5.08, 3.22, 9.23], "Al12": [4.95, 5.26, 10.71], "Al13": [5.94, 6.22, 2.27], "Al14": [8.97, 0.22, 1.01], "Al15": [9.82, 8.04, 5.86], "Al16": [10.55, 1.04, 7.69], "Al17": [1.89, 9.73, 9.58], "Al18": [10.2, 8.96, 8.16], "Al19": [4.28, 7.53, 0.59], "Al20": [4.8, 0.83, 2.6], "Al21": [3.01, 4.69, 5.43], "Al22": [5.06, 3.91, 3.64], "Al23": [5.84, 6.25, 7.98], "Al24": [6.7, 0.94, -0.03], "Al25": [0.56, 5.75, 6.93], "Al26": [4.24, 2.04, 6.36], "Al27": [8.37, 3.32, 3.87], "Hf28": [4.0, 7.22, 4.4], "Hf29": [5.2, 9.39, 6.72], "Hf30": [0.33, 3.38, 2.32], "Hf31": [2.12, 2.41, 9.11], "Hf32": [7.44, 0.82, 7.65], "Hf33": [1.56, 6.05, 10.22], "Hf34": [10.25, 0.5, 3.95], "Hf35": [8.27, 3.82, 0.59], "Hf36": [10.69, 8.16, 0.79], "Hf37": [6.69, 8.68, 10.14], "Hf38": [0.94, 0.61, 0.81], "Hf39": [10.09, 3.58, 8.93], "Hf40": [7.44, 9.19, 4.22], "Hf41": [1.86, 10.45, 6.56], "O42": [3.47, 10.21, 2.67], "O43": [1.66, 6.58, 8.1], "O44": [9.22, 10.41, 8.23], "O45": [0.13, 1.85, 9.86], "O46": [1.21, 11.11, 8.51], "O47": [4.93, 4.64, 1.82], "O48": [6.63, 3.05, 3.89], "O49": [6.11, 0.31, 3.58], "O50": [8.25, 7.4, 5.01], "O51": [1.39, 4.44, 6.02], "O52": [7.1, 5.65, 6.84], "O53": [1.16, 10.37, 4.58], "O54": [1.91, 2.19, 1.54], "O55": [6.97, 10.4, 6.09], "O56": [7.01, 7.81, 2.64], "O57": [2.44, 1.8, 5.98], "O58": [3.19, 5.27, 3.77], "O59": [5.22, 0.73, 0.87], "O60": [6.11, 3.84, 10.69], "O61": [9.22, 3.45, 2.39], "O62": [10.06, 10.07, 0.39], "O63": [6.19, 1.78, 9.06], "O64": [8.75, 7.68, 0.3], "O65": [9.27, 7.61, 7.56], "O66": [0.29, 8.8, 9.83], "O67": [1.02, 6.71, 1.07], "O68": [3.43, 6.35, 10.47], "O69": [-0.01, 1.0, 6.14], "O70": [8.74, 4.92, 4.53], "O71": [2.76, 9.15, 8.17], "O72": [6.19, 1.91, 6.39], "O73": [0.29, 9.06, 6.97], "O74": [4.41, 7.23, 2.35], "O75": [7.53, 10.19, 0.2], "O76": [0.53, 2.8, 7.7], "O77": [6.3, 9.81, 8.47], "O78": [2.5, 0.6, 10.35], "O79": [4.18, 0.24, 6.24], "O80": [8.42, 4.79, 9.39], "O81": [3.49, 6.19, 6.14], "O82": [5.21, 9.02, 0.2], "O83": [3.61, 3.36, 10.44], "O84": [7.11, 7.07, 8.9], "O85": [5.04, 4.98, 8.83], "O86": [10.49, 1.15, 1.88], "O87": [10.36, 3.62, 0.23], "O88": [-0.1, 6.77, 5.61], "O89": [3.15, 8.67, 5.77], "O90": [0.32, 2.59, 4.22], "O91": [8.98, 2.14, 7.96], "O92": [8.61, 1.71, 4.59], "O93": [10.08, 5.15, 7.61], "O94": [7.62, 5.42, 1.79], "O95": [0.99, 9.52, 2.05], "O96": [8.11, 1.76, 0.65], "O97": [5.64, 8.34, 5.02], "O98": [4.2, 2.47, 2.83], "O99": [4.32, 3.54, 5.32], "O100": [2.15, 4.62, 1.44], "O101": [9.31, 9.54, 5.07], "O102": [4.77, 7.62, 7.74], "O103": [9.88, 7.18, 2.62], "O104": [5.92, 6.62, 0.36], "O105": [5.86, 5.68, 4.08], "O106": [2.15, 7.62, 3.52], "O107": [1.23, 4.25, 9.55], "O108": [3.85, 2.57, 8.04], "O109": [8.52, 10.3, 2.91], "O110": [0.46, 5.19, 3.32], "O111": [2.63, 8.92, 11.02], "Ge112": [10.13, 5.94, 3.9]}}, "gap_in_hse06_ev": 5.54, "gap_in_r2scan_ev": 4.41, "levels": [{"charges": "+1/0", "above_valence_edge_in_hse06_ev": 3.95, "below_conduction_edge_in_hse06_ev": 1.59, "above_valence_edge_in_r2scan_ev": 3.02}, {"charges": "0/−1", "above_valence_edge_in_hse06_ev": 3.25, "below_conduction_edge_in_hse06_ev": 2.29, "above_valence_edge_in_r2scan_ev": 2.42}, {"charges": "+1/−1", "above_valence_edge_in_hse06_ev": 3.6, "below_conduction_edge_in_hse06_ev": 1.94, "above_valence_edge_in_r2scan_ev": 2.72}], "vertical_levels": [{"from_charge": "0", "to_charge": "+1", "above_valence_edge_in_hse06_ev": 1.79, "below_conduction_edge_in_hse06_ev": 3.74}, {"from_charge": "0", "to_charge": "−1", "above_valence_edge_in_hse06_ev": 5.03, "below_conduction_edge_in_hse06_ev": 0.51}, {"from_charge": "−1", "to_charge": "0", "above_valence_edge_in_hse06_ev": 1.44, "below_conduction_edge_in_hse06_ev": 4.1}], "u_by_charge_in_hse06_ev": {"0": -0.7}, "states_in_hse06": [{"charge": "+1", "unpaired_electrons": 0, "lowest_of_the_charges_tried_at_fermi_levels": "below 3.60 eV", "formation_energy_in_r2scan_ev": 2.57, "correction_included_in_hse06_ev": 0.23, "bonds_of_the_added_Ge": "O at 1.74, O at 1.76, O at 1.77, O at 1.81 Å", "unpaired_electrons_tried_in_either_method": [0], "starts": {"HSE06": 1, "r²SCAN": 7}, "largest_force_ev_per_angstrom": 0.015}, {"charge": "0", "unpaired_electrons": 1, "carriers": "on or beside the defect", "formation_energy_in_r2scan_ev": 5.59, "bonds_of_the_added_Ge": "O at 1.80, O at 1.83, O at 1.97, O at 2.08 Å", "atoms_with_most_spin": [{"atom": "Ge112", "spin": 0.41}, {"atom": "O70", "spin": 0.18, "from_the_added_atom_angstrom": 2.1, "bonds": "Al at 1.75, Al at 1.79, Ge at 2.08 Å"}, {"atom": "O103", "spin": 0.15, "from_the_added_atom_angstrom": 2.0, "bonds": "Al at 1.76, Ge at 1.97, Hf at 2.13 Å"}], "unpaired_electrons_tried_in_either_method": [1], "starts": {"HSE06": 1, "r²SCAN": 11}, "largest_force_ev_per_angstrom": 0.028, "relaxed_positions_of_atoms_that_moved_over_0.15_angstrom": {"O70": [8.66, 4.69, 4.85], "O103": [9.98, 7.41, 2.57]}}, {"charge": "−1", "unpaired_electrons": 0, "carriers": "on or beside the defect", "lowest_of_the_charges_tried_at_fermi_levels": "above 3.60 eV", "formation_energy_in_r2scan_ev": 8.01, "correction_included_in_hse06_ev": 0.05, "bonds_of_the_added_Ge": "O at 1.84, O at 1.88, O at 2.03, Al at 2.50 Å", "unpaired_electrons_tried_in_either_method": [0, 2], "starts": {"HSE06": 1, "r²SCAN": 19}, "largest_force_ev_per_angstrom": 0.042, "relaxed_positions_of_atoms_that_moved_over_0.15_angstrom": {"Al9": [8.56, 7.02, 2.06], "O70": [8.66, 4.65, 4.9], "O95": [1.16, 9.6, 1.85], "O103": [10.01, 7.94, 2.54], "Ge112": [9.9, 5.82, 3.8]}}]}